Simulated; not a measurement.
{"formula": "CuS", "space_group": "P6_3/mmc", "property": "relaxed structure and ground state", "method": {"name": "r²SCAN+rVV10", "program": "dft", "in_general": "The crystal is relaxed with density functional theory in a plane-wave PAW code, using r²SCAN+rVV10, with spin. That is r²SCAN, a meta-GGA functional, with the nonlocal rVV10 term for dispersion forces. DFT starts from a learned potential's guess (PET-MAD or PET-OMat) where that lies near the starting structure, and from the starting structure too where the guess goes far. A few collinear magnetic orders are tried wherever a moment survives, and the relaxation keeps the starting symmetry unless such an order lowers it. All this is at 0 K, for perfectly ordered crystals, without zero-point energy, spin–orbit coupling or a Hubbard U."}, "structure": {"cell": {"a": 3.756, "c": 16.255}, "sites": [["Cu", "2c", "1/3", "2/3", 0.25], ["Cu", "4f", "1/3", "2/3", 0.607], ["S", "2d", "1/3", "2/3", 0.75], ["S", "4e", 0, 0, 0.0646]], "relaxed_in": "r²SCAN+rVV10", "starting_structure": "a measured one from the Crystallography Open Database", "before_relaxation": {"space_group": "P6_3/mmc", "cell": {"a": 3.796, "c": 16.382}, "sites": [["Cu", "2c", "1/3", "2/3", 0.25], ["Cu", "4f", "1/3", "2/3", 0.6072], ["S", "2d", "1/3", "2/3", 0.75], ["S", "4e", 0, 0, 0.0637]]}}, "values": {"volume_Å3_per_atom": 16.55, "density_g_per_cm3": 4.8, "formation_energy_eV_per_atom": -0.283, "cohesive_energy_eV_per_atom": 3.89, "band_gap_eV": 0.0, "magnetic_order": "none"}, "measured": ["Measured at an unlisted temperature: a = 3.796 Å and c = 16.382 Å (Ohmasa et al., Mineralogical Journal, 1977; COD 9009723). The relaxed volume is 2.9% smaller. In the measured cell, the relaxed fractional coordinates put every atom within 0.02 Å of its measured place."], "notes_on_the_results": {"notes": ["Relaxed CuS: space group P6_3/mmc, 12 atoms in the primitive cell, 16.55 Å³ per atom, 4.80 g/cm³", "Neighbours: Cu1 has 3 S at 2.17 Å [CuS₃ trigonal plane]. Cu2 has 4 S (3 at 2.28 and 1 at 2.32 Å) [CuS₄ tetrahedron]. S1 has 5 Cu (3 at 2.17 and 2 at 2.32 Å). S2 has 1 S at 2.10 Å and 3 Cu at 2.28 Å. The shortest Cu–Cu distance is 3.18 Å.", "Formation energy: −0.283 eV per atom, from fcc Cu (space group Fm-3m) and orthorhombic S₈ (space group Fddd).", "Cohesive energy: 3.89 eV per atom, from free atoms. The elements' own are Cu 4.13, S 3.08. The calculated values leave out spin–orbit coupling, which lowers the cohesive energy of this crystal by 0.01 eV per atom, to 3.88. That estimate has only the changes in the elements' own cohesive energies.", "Magnetism: no moments. No lower state came from starting with parallel spins.", "Band gap (r²SCAN+rVV10): none, so it is a metal. Its electrons could fill whole bands, but these overlap the next by at least 1.75 eV. The density of states at the Fermi level, averaged over about 0.1 eV, is 0.27 per eV per atom."]}, "run_times": {"this_calculation": ["r²SCAN+rVV10 single point, 3 runs (12 atoms): from 11 s (300 k-points, light settings) to 25 s (72 k-points, spin-polarised) on 4 vCPUs, summing to 60 s.", "r²SCAN+rVV10 single point, 2 runs (12 atoms, 300 k-points, spin-polarised, light settings): 4 to 12 s each on 16 vCPUs (AMD EPYC).", "r²SCAN+rVV10 relaxation (12 atoms, 300 k-points, 5 steps): 23 s on 16 vCPUs (AMD EPYC).", "r²SCAN+rVV10 single point with band energies (12 atoms, 363 k-points, bands at 108 k-points): 9 s on 16 vCPUs (AMD EPYC).", "Together these used 17 vCPU-minutes."]}}